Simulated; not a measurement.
{"formula": "ZrCu5", "space_group": "F-43m", "property": "plasma frequency and Fermi velocity", "method": {"name": "r²SCAN", "program": "The DFT code and BoltzTraP2 26.3.1", "known_error": "In our tests on 28 metals, its plasma frequencies missed the measured ones by 13% in the median and were mostly too high, most of all in the magnets Fe and FeSn, at 1.7 and 2.6 times the measured."}, "notes": ["BoltzTraP2 interpolated the bands from 560 irreducible k-points. The sums over the Fermi surface are at 300 K, without spin–orbit coupling. The plasma frequency is Drude's, unscreened. All electrons are taken to have one mean free path λ, which isn't calculated. Correlations that make electrons heavier are left out."], "structure": {"cell": {"a": 6.824}, "sites": [["Zr", "4a", 0, 0, 0], ["Cu", "4c", 0.25, 0.25, 0.25], ["Cu", "16e", 0.6241, 0.6241, 0.6241]], "relaxed_in": "r²SCAN", "starting_structure": "a calculated one from the Materials Project"}, "values": {"plasma_frequency_eV": 4.12, "rms_fermi_velocity_1e5_m_per_s": 3.71, "resistivity_times_mean_free_path_1e-16_ohm_m2": 11.2}, "ground_state": {"method": "r²SCAN", "program": "dft", "energy_above_hull_meV_per_atom": 1, "magnetic_order": "none"}, "run_times": {"this_property": ["r²SCAN single point with band energies, 6 runs (6 atoms, 8×8×8 k-mesh): from 6 s (bands at 45 k-points) to 21 s (bands at 320 k-points) on 4 vCPUs (AMD EPYC), summing to 88 s.", "r²SCAN single point with band energies (6 atoms, 8×8×8 k-mesh, bands at 560 k-points): 17 s on 16 vCPUs (AMD EPYC).", "BoltzTraP2, band interpolation and Boltzmann transport, 4 runs (6 atoms, 5 bands): from 4 s (220 irreducible k-points) to 8 s (560 irreducible k-points) on 4 vCPUs (AMD EPYC), summing to 23 s.", "Together these used 12 vCPU-minutes."]}}